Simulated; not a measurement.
{"material": "amorphous Ta₅₄Zr₃₃Bi₁₃ oxide", "family": "optical oxide films and glasses", "design": {"base": "Ta", "second": "Zr", "second_percent": 33, "third": "Bi", "third_percent": 13, "fourth": null, "fourth_percent": 0}, "nominal_atomic_percent": {"Bi": 4.06, "O": 68.8, "Ta": 16.85, "Zr": 10.3}, "method": "The learned potential PET-MAD-S 1.6 cooled 6 melts of about 97 atoms (starting temperature 4000 to 4500 K) at 89 to 99 K/ps, with its pressure corrected to DFT's, to 45% of their starting temperature, and then to 300 K in a few ps. r²SCAN+rVV10 then relaxed each glass's atoms and volume at 0 K. Springs kept the hot anions from pairing. So fast a quench leaves more disorder than a real glass has, and the composition may really crystallise or unmix. VASP then calculated the cells in r²SCAN+rVV10 at one k-point, without spin. A cell counts as relaxed if no force is over 0.15 eV/Å. A learned potential proposes how the ions follow a strain or a field, and directions in which it slides are pinned. That can leave one cell's modulus a fifth too high. The moduli are Voigt's averages, an upper bound. Neighbours are counted within 1.32 times the cation's usual distance to its three nearest anions, and their means are over the cations. The mean bond length averages each kind of bond's median. The formation energy is from the elements' crystals and molecules, whose runs had their own cutoff and k-meshes, with no correction. The electrons' responses are plain r²SCAN's. The spectrum is of independent electrons on a finer mesh, with the empty bands raised by HSE06's shift. Tauc's line is fitted where α is 30,000 to 200,000 per cm, and no gap is given where it ends well below the cells' lowest transitions. The index is at 633 nm, from ε∞ in a finite field, with that spectrum's dispersion.", "check_against_measurements": {"summary": "Against measurements on dense films and bulk glasses of oxides and oxynitrides, this method's mean error, and its root-mean-square error in a change, were: density 1% low and 5% (45 cases); Young's modulus 18% low and 21% (29 cases); index 1% high and 3% (34 cases); dielectric constant κ 3% low and 37% (76 cases); Tauc gap 13% low and 23% (31 cases, and 1 with no value). Over amorphous materials of all sorts, they were 1% high and 2% for 50 bond lengths, and 1% high and 13% for 53 coordination numbers. No formation energy or thermal conductivity was compared.", "properties": {"density": {"bar": "met", "least_change_taken_as_resolved": "12%"}, "Young's modulus": {"bar": "missed, with an error in a change of 21% (23% among films), against a bar of 11% and 64% for predicting no change", "least_change_taken_as_resolved": "26%"}, "refractive index": {"bar": "missed, with an error in a change of 4.1% among films, against a bar of 3.5% and 19% for predicting no change", "least_change_taken_as_resolved": "7%"}, "dielectric constant κ": {"bar": "missed, with an error in a change of 37% (45% among films), against a bar of 15% and 90% for predicting no change", "least_change_taken_as_resolved": "57%"}, "Tauc gap": {"bar": "missed, with an error in a change of 23%, against a bar of 9% and 39% for predicting no change", "least_change_taken_as_resolved": "26%"}, "mean bond length": {"bar": "missed, with an error in a change of 2.7% among films, against a bar of 2% and 22% for predicting no change", "least_change_taken_as_resolved": "4%"}, "mean coordination number": {"bar": "missed, with an error in a change of 13% (15% among films), against a bar of 10% and 69% for predicting no change", "least_change_taken_as_resolved": "17%"}}}, "known_limit": "In the comparison with measurements, five of nine films with much La or Zr had a calculated κ of 1.6 to 1.8 times the measured one, though two of LaLuO₃ had a third too little. So a rise in κ that comes from adding either may not be real.", "density_g_per_cm3": {"mean": 7.327, "standard_error": 0.133, "cells": 6}, "youngs_modulus_gpa": {"mean": 103.003, "standard_error": 3.785, "cells": 6}, "refractive_index": {"mean": 2.17, "standard_error": 0.007, "cells": 4}, "static_dielectric_constant": {"mean": 21.707, "standard_error": 0.93, "cells": 4}, "tauc_gap_ev": {"mean": 4.605, "standard_error": 0.059, "cells": 4}, "mean_coordination": {"mean": 6.005, "standard_error": 0.095, "cells": 6}, "mean_bond_length_angstrom": {"mean": 2.078, "standard_error": 0.007, "cells": 6}, "formation_energy_ev_per_atom": {"mean": -3.068, "standard_error": 0.008, "cells": 6}, "reuss_lower_bound_on_youngs_modulus_gpa": 91.366, "neighbours": {"Bi": {"O": {"number": 6.083, "median_distance_angstrom": 2.368}}, "O": {"Bi": {"number": 0.364, "median_distance_angstrom": 2.368}, "Ta": {"number": 1.394, "median_distance_angstrom": 1.967}, "Zr": {"number": 0.968, "median_distance_angstrom": 2.13}}, "Ta": {"O": {"number": 5.704, "median_distance_angstrom": 1.967}}, "Zr": {"O": {"number": 6.467, "median_distance_angstrom": 2.13}}}, "spectrum": {"note": "Near and below the gap it includes the defect states that so fast a quench leaves.", "photon_energy_ev": [3.6, 4.1, 4.6, 5.1, 5.6, 6.1, 6.6, 7.1, 7.6], "epsilon_2": [0.0, 0.0, 0.053, 0.561, 2.213, 4.459, 5.819, 6.463, 6.153]}, "notes_on_the_results": {"remarks": ["HSE06's highest filled and lowest empty levels at Γ, which may be a defect's, lie 4.40, 4.41, 4.26, 4.74 eV apart in the cells. It puts the six levels on each side of the gap 1.00 eV further apart, on average, than r²SCAN does.", "Tauc's line is fitted to the cells' mean r²SCAN spectrum of independent electrons, raised by that much, where α is 30,000 to 200,000 cm⁻¹. α first reaches 10,000 cm⁻¹ at 4.75 eV and 100,000 cm⁻¹ at 5.30 eV.", "The cells' own indices are 2.179, 2.162, 2.156, 2.186, and those cells' mean density is 7.239 g/cm³."]}, "run_times": ["melt and quench on the learned potential PET-MAD-S 1.6 (with VASP's single points, to correct its pressure), 6 runs (96 to 103 atoms): 3,167 to 8,136 s each on 4 vCPUs (AMD EPYC, Intel Xeon).", "r²SCAN+rVV10 relaxation in VASP, 6 runs (96 to 103 atoms): 500 to 2,788 s each on 16 vCPUs (AMD EPYC, Intel Xeon).", "r²SCAN response to a field in VASP, 4 runs (96 to 103 atoms): 1,468 to 2,525 s each on 16 vCPUs (AMD EPYC).", "r²SCAN response to a field in VASP (again, by damped steps, as the Born charges had missed their sum rule), 3 runs (96 atoms): 2,017 to 5,275 s each on 16 vCPUs (AMD EPYC, Intel Xeon).", "r²SCAN+rVV10 force constants in VASP, 4 runs (96 to 103 atoms): 464 to 746 s each on 16 vCPUs (AMD EPYC, Intel Xeon).", "r²SCAN+rVV10 elastic constants in VASP, 6 runs (96 to 103 atoms): 983 to 1,824 s each on 16 vCPUs (AMD EPYC, Intel Xeon).", "HSE06 levels in VASP, 4 runs (96 to 103 atoms): 236 to 358 s each on 16 vCPUs (AMD EPYC, Intel Xeon).", "r²SCAN optical spectrum in VASP, 4 runs (96 to 103 atoms): 523 to 936 s each on 16 vCPUs (AMD EPYC)."]}